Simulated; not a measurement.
{"material": "amorphous Y₀.₆Mg₀.₄O₀.₇₉N₀.₃₄ on 4H-SiC", "family": "amorphous insulators on GaN and silicon carbide", "design": {"channel": "4H-SiC", "host": "Y", "guest": "Mg", "share": 0.4, "nitrogen": 0.3}, "what": "one cell of amorphous Y₀.₆Mg₀.₄O₀.₇₉N₀.₃₄", "formula": "Mg21Y32N18O42", "method": "Quenched from the melt with the learned potential PET-MAD, which also gave the vibrations, and relaxed with its cell in r²SCAN (our DFT code). The gap with vibrations is from one snapshot, so its difference from the gap at rest is noisy. A gap is at Γ. It passes over one filled level for every 20 anions, and up to as many empty ones that are spread over fewer than ten atoms. The optical permittivity is from r²SCAN in VASP.", "check_against_measurements": {"summary": "Barriers for holes were compared with 18 photoemission values from three groups, mostly of simple oxides on GaN. A change of insulator within one group's values was 0.63 eV off, against 1.03 eV for predicting no change, but among the metal oxides alone it was hardly better than predicting no change. Barriers for electrons failed the same check (1.6 eV off, no better than no change), and oxynitrides, the interface's own dipole and the other properties are unchecked.", "properties": {"barrier for holes": {"bar": "missed, with an error in a change of 0.63 eV, where 0.5 was allowed and predicting no change gives 1.03", "least_change_taken_as_resolved": "0.65 eV"}}, "failed": {"barrier for electrons": "an error in a change of 1.63 eV, against a bar of 0.50 and 1.60 for predicting no change"}}, "known_limit": "Against 12 measured cases on GaN and SiC, ten of this method's conduction edges were within about 0.8 eV, as often high as low. MgO's was about 3 eV too low, and that of an oxide of Al and Ti 1.5 eV too high. So a change in the barrier for electrons between insulators was no better than predicting none.", "caveats": ["By our own rule, a cell is partly crystallised if its cations' strongest Bragg peak is over half a perfect crystal's. Glassy ones have 0.15 to 0.4 of it, and some lie between.", "The hybrid's gaps of these glasses can miss those of real films by about 2 eV either way. Silica's is 9.9 eV against a measured 8.9 (Afanas'ev and Stesmans, 2000), and MgO's barriers on GaN are 2.3 eV for holes and 0.1 for electrons, against a measured 1.2 and 2.8 (Supardan and colleagues, 2019)."], "quench_ps": 13.8, "partly_crystallised": false, "density_g_cm3": 4.281, "optical_permittivity_zz": 4.293, "gap_ev": {"r2scan": 2.407, "hse06": 3.112, "dielectric_dependent_pbe0": 3.697, "dielectric_dependent_pbe0_with_vibrations": 3.563}, "cations": {"Mg": {"anions_around": 4.286, "median_bond_angstrom": 2.071}, "Y": {"anions_around": 5.5, "median_bond_angstrom": 2.312}}, "largest_force_left_ev_angstrom": 0.018, "structure_from_learned_potential": {"lattice_angstrom": [[11.869, 0.0, 0.0], [0.0, 11.869, 0.0], [0.0, 0.0, 11.869]], "sites_fractional": [["O", 0.3726, 0.6442, 0.4135], ["O", 0.8573, 0.2871, 0.0973], ["Y", 0.9855, 0.3847, 0.4747], ["N", 0.5971, 0.3356, 0.677], ["Mg", 0.5647, 0.7628, 0.6729], ["Mg", 0.4417, 0.8876, 0.8408], ["Mg", 0.5518, 0.2086, 0.1128], ["Y", 0.4671, 0.199, 0.3581], ["N", 0.9789, 0.1351, 0.9388], ["Y", 0.2758, 0.9726, 0.281], ["N", 0.2165, 0.9538, 0.8785], ["Y", 0.0348, 0.2949, 0.0071], ["Y", 0.6182, 0.1968, 0.8148], ["N", 0.6417, 0.7784, 0.1074], ["O", 0.6888, 0.454, 0.1826], ["Y", 0.437, 0.993, 0.5891], ["Mg", 0.3464, 0.7338, 0.5547], ["O", 0.3387, 0.2834, 0.4825], ["O", 0.9169, 0.2301, 0.381], ["Mg", 0.1383, 0.3379, 0.6812], ["O", 0.5344, 0.1419, 0.5344], ["Mg", 0.2318, 0.5288, 0.0318], ["Y", 0.5172, 0.7467, 0.3387], ["Mg", 0.8534, 0.3587, 0.6903], ["O", 0.6531, 0.0829, 0.1312], ["O", 0.7735, 0.0495, 0.4672], ["Mg", 0.4984, 0.4319, 0.0624], ["Y", 0.3271, 0.4719, 0.4786], ["O", 0.3891, 0.7842, 0.716], ["O", 0.0883, 0.6872, 0.7778], ["O", 0.0598, 0.7792, 0.0488], ["N", 0.5914, 0.3046, 0.9658], ["O", 0.1913, 0.7947, 0.5615], ["Mg", 0.6625, 0.9275, 0.4798], ["O", 0.4722, 0.3279, 0.204], ["N", 0.3796, 0.8202, 0.2197], ["N", 0.8739, 0.7373, 0.2282], ["O", 0.6652, 0.2269, 0.3394], ["O", 0.0717, 0.2398, 0.5671], ["Y", 0.7419, 0.4155, 0.9984], ["Y", 0.0929, 0.625, 0.5836], ["Y", 0.5192, 0.9511, 0.1401], ["Y", 0.9776, 0.6126, 0.1358], ["Y", 0.8554, 0.6444, 0.3835], ["O", 0.2755, 0.5812, 0.6164], ["O", 0.2929, 0.2859, 0.7286], ["O", 0.5076, 0.4231, 0.4351], ["O", 0.8942, 0.6115, 0.9671], ["Y", 0.2174, 0.1416, 0.5054], ["O", 0.9761, 0.982, 0.6762], ["Y", 0.8106, 0.345, 0.2679], ["Mg", 0.4425, 0.2699, 0.6189], ["Y", 0.6387, 0.4955, 0.5326], ["O", 0.5966, 0.6034, 0.6689], ["N", 0.1531, 0.5653, 0.1704], ["O", 0.1493, 0.4791, 0.4285], ["O", 0.6899, 0.8807, 0.636], ["Y", 0.2856, 0.6466, 0.7916], ["Mg", 0.1248, 0.0637, 0.9774], ["O", 0.3398, 0.4073, 0.0314], ["Y", 0.7222, 0.7207, 0.9398], ["Y", 0.2425, 0.8496, 0.0286], ["O", 0.7494, 0.0674, 0.858], ["Mg", 0.7322, 0.0721, 0.2951], ["O", 0.4262, 0.8757, 0.9993], ["N", 0.0103, 0.4587, 0.6546], ["O", 0.2243, 0.209, 0.9576], ["Y", 0.8659, 0.8337, 0.6557], ["O", 0.6361, 0.9149, 0.3165], ["N", 0.9533, 0.7407, 0.5175], ["N", 0.4065, 0.1023, 0.192], ["Y", 0.4772, 0.6968, 0.0467], ["Mg", 0.7563, 0.8603, 0.2052], ["O", 0.1452, 0.8146, 0.3069], ["O", 0.8589, 0.392, 0.8534], ["Mg", 0.992, 0.7586, 0.9045], ["O", 0.796, 0.3969, 0.5253], ["N", 0.2688, 0.0422, 0.6502], ["O", 0.8554, 0.8042, 0.8321], ["Y", 0.2572, 0.6792, 0.2714], ["Mg", 0.1057, 0.4355, 0.2643], ["Mg", 0.6567, 0.952, 0.7875], ["Y", 0.2965, 0.2515, 0.1253], ["Mg", 0.6736, 0.6196, 0.1822], ["Mg", 0.5463, 0.4545, 0.2811], ["Mg", 0.9017, 0.0986, 0.7901], ["N", 0.6131, 0.5626, 0.9667], ["O", 0.5933, 0.8082, 0.8374], ["N", 0.8737, 0.0118, 0.197], ["Y", 0.3158, 0.112, 0.8166], ["Mg", 0.2896, 0.3664, 0.8785], ["O", 0.3597, 0.049, 0.4241], ["N", 0.0886, 0.0314, 0.4048], ["Y", 0.1557, 0.912, 0.7065], ["N", 0.1194, 0.2791, 0.1845], ["N", 0.4962, 0.0469, 0.7788], ["O", 0.5007, 0.8266, 0.514], ["Y", 0.8171, 0.1041, 0.0377], ["Mg", 0.0809, 0.8552, 0.4519], ["Y", 0.0068, 0.8753, 0.1965], ["O", 0.4951, 0.588, 0.1962], ["O", 0.1498, 0.9968, 0.1344], ["Y", 0.7015, 0.2191, 0.5273], ["Y", 0.9906, 0.5204, 0.8306], ["O", 0.1344, 0.4402, 0.9073], ["O", 0.8393, 0.1951, 0.6615], ["Y", 0.5502, 0.4822, 0.8017], ["Y", 0.9459, 0.0988, 0.5241], ["Y", 0.0213, 0.1341, 0.2566], ["O", 0.6654, 0.6196, 0.3754], ["O", 0.2968, 0.6746, 0.9768], ["O", 0.3765, 0.4978, 0.8213], ["N", 0.9338, 0.4861, 0.3052]]}, "structure_after_r2scan": {"lattice_angstrom": [[11.73, -0.359, 0.161], [-0.359, 11.733, -0.002], [0.161, -0.002, 12.076]], "sites_fractional": [["O", 0.374, 0.6434, 0.4139], ["O", 0.8663, 0.2958, 0.0881], ["Y", 0.9863, 0.3815, 0.4703], ["N", 0.5971, 0.3436, 0.6817], ["Mg", 0.5627, 0.7638, 0.6735], ["Mg", 0.4382, 0.8905, 0.8422], ["Mg", 0.5572, 0.2179, 0.1213], ["Y", 0.4627, 0.2109, 0.3634], ["N", 0.985, 0.136, 0.9339], ["Y", 0.2762, 0.9721, 0.2787], ["N", 0.213, 0.9464, 0.8794], ["Y", 0.051, 0.2932, 0.013], ["Y", 0.6285, 0.2084, 0.8169], ["N", 0.6391, 0.7967, 0.0968], ["O", 0.7033, 0.4625, 0.1826], ["Y", 0.4325, 0.9942, 0.5867], ["Mg", 0.3476, 0.7344, 0.5532], ["O", 0.3264, 0.2829, 0.4879], ["O", 0.9147, 0.2279, 0.3789], ["Mg", 0.1393, 0.3285, 0.6766], ["O", 0.522, 0.1548, 0.534], ["Mg", 0.2353, 0.5301, 0.0301], ["Y", 0.5197, 0.7412, 0.3346], ["Mg", 0.847, 0.3573, 0.681], ["O", 0.6578, 0.0954, 0.1376], ["O", 0.7606, 0.0524, 0.4626], ["Mg", 0.5082, 0.4426, 0.0746], ["Y", 0.3263, 0.4711, 0.4788], ["O", 0.3874, 0.7871, 0.713], ["O", 0.0891, 0.6801, 0.7757], ["O", 0.053, 0.7764, 0.0513], ["N", 0.5931, 0.3091, 0.9695], ["O", 0.1929, 0.7953, 0.5546], ["Mg", 0.6608, 0.9157, 0.4788], ["O", 0.4767, 0.3391, 0.2112], ["N", 0.3768, 0.814, 0.2197], ["N", 0.856, 0.7278, 0.2213], ["O", 0.6623, 0.23, 0.3394], ["O", 0.0675, 0.2335, 0.5624], ["Y", 0.7524, 0.4262, 0.9975], ["Y", 0.0919, 0.6216, 0.5822], ["Y", 0.5204, 0.956, 0.1401], ["Y", 0.977, 0.6072, 0.1373], ["Y", 0.8483, 0.635, 0.3796], ["O", 0.2739, 0.5795, 0.6148], ["O", 0.2908, 0.2848, 0.7313], ["O", 0.509, 0.4154, 0.4424], ["O", 0.9044, 0.5882, 0.9711], ["Y", 0.2111, 0.13, 0.5083], ["O", 0.971, 0.977, 0.6731], ["Y", 0.8134, 0.3414, 0.26], ["Mg", 0.4387, 0.2767, 0.6215], ["Y", 0.6394, 0.4925, 0.5468], ["O", 0.6147, 0.6102, 0.6806], ["N", 0.1558, 0.5696, 0.1663], ["O", 0.1537, 0.4907, 0.4194], ["O", 0.6961, 0.8825, 0.6346], ["Y", 0.2868, 0.6402, 0.7888], ["Mg", 0.1244, 0.0575, 0.9784], ["O", 0.3485, 0.417, 0.0316], ["Y", 0.7116, 0.7389, 0.932], ["Y", 0.24, 0.8453, 0.0306], ["O", 0.7485, 0.0683, 0.8625], ["Mg", 0.7269, 0.0729, 0.2961], ["O", 0.4265, 0.8831, 0.0008], ["N", 0.0149, 0.4484, 0.6531], ["O", 0.2333, 0.2082, 0.9614], ["Y", 0.861, 0.8177, 0.6595], ["O", 0.6362, 0.9108, 0.3153], ["N", 0.9472, 0.7289, 0.5184], ["N", 0.4071, 0.1062, 0.1959], ["Y", 0.4697, 0.7017, 0.057], ["Mg", 0.7542, 0.864, 0.2026], ["O", 0.1313, 0.8096, 0.3059], ["O", 0.8338, 0.3934, 0.8363], ["Mg", 0.9946, 0.7421, 0.9083], ["O", 0.7976, 0.3992, 0.5238], ["N", 0.2642, 0.0391, 0.6536], ["O", 0.8661, 0.7902, 0.8329], ["Y", 0.2435, 0.6755, 0.2885], ["Mg", 0.1074, 0.436, 0.2606], ["Mg", 0.6523, 0.9641, 0.7754], ["Y", 0.3056, 0.2547, 0.1256], ["Mg", 0.6849, 0.6302, 0.1574], ["Mg", 0.564, 0.4687, 0.294], ["Mg", 0.9025, 0.0971, 0.7878], ["N", 0.6187, 0.5715, 0.9777], ["O", 0.5891, 0.8165, 0.832], ["N", 0.8732, 0.013, 0.194], ["Y", 0.3164, 0.1113, 0.8146], ["Mg", 0.2953, 0.3662, 0.8798], ["O", 0.3533, 0.0445, 0.4251], ["N", 0.078, 0.0251, 0.4042], ["Y", 0.1494, 0.9019, 0.7109], ["N", 0.1269, 0.2795, 0.1857], ["N", 0.4975, 0.0524, 0.7714], ["O", 0.5048, 0.827, 0.5142], ["Y", 0.8187, 0.1064, 0.0353], ["Mg", 0.076, 0.8514, 0.4532], ["Y", 0.001, 0.873, 0.1975], ["O", 0.5113, 0.5937, 0.201], ["O", 0.1491, 0.9958, 0.135], ["Y", 0.6972, 0.2189, 0.5228], ["Y", 0.9925, 0.5067, 0.827], ["O", 0.139, 0.4396, 0.9075], ["O", 0.8285, 0.1894, 0.6603], ["Y", 0.56, 0.4854, 0.8129], ["Y", 0.9347, 0.0918, 0.5238], ["Y", 0.022, 0.1303, 0.2613], ["O", 0.6589, 0.6114, 0.3907], ["O", 0.2986, 0.6775, 0.9676], ["O", 0.3843, 0.4996, 0.8151], ["N", 0.9375, 0.4835, 0.3058]]}, "run_times": ["r²SCAN and HSE06 on the channel's crystal in our DFT code (8 atoms): 8 s on 16 vCPUs (Intel Xeon).", "melt, quench and vibrations of the glass with PET-MAD, 6 runs (113 atoms): 2,577 to 2,895 s each on 4 vCPUs (AMD EPYC).", "r²SCAN relaxation of the glass in our DFT code, 6 runs (113 atoms): 179 to 1,314 s each on 16 vCPUs (AMD EPYC, Intel Xeon).", "levels of the glass in our DFT code, once with HSE06 and twice with dielectric-dependent PBE0, 6 runs (113 atoms): 265 to 490 s each on 16 vCPUs (AMD EPYC).", "melt and quench of the insulator on the channel with PET-MAD, 10 runs (285 atoms): 1,412 to 2,298 s each on 16 vCPUs (AMD EPYC).", "r²SCAN relaxation of the stack in our DFT code, 10 runs (381 atoms): 290 to 778 s each on 16 vCPUs (AMD EPYC, Intel Xeon)."]}